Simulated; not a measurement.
{"formula": "Y3Te2", "space_group": "R-3m", "property": "altermagnetism and spin splitting", "method": {"name": "r²SCAN+rVV10", "program": "dft", "known_error": "Its classing of a given order agreed with a second analysis for all 137 antiferromagnets in our tests, so it is as sure as the calculated order and structure."}, "notes": ["The values leave out spin–orbit coupling."], "caution": "The crystal's structure or ground state is in some doubt; see the notes after the results.", "values": {"is_altermagnet": false, "largest_spin_moment_within_a_sphere_μB": 0.16}, "structure": {"cell": {"a": 4.103, "c": 31.622}, "sites": [["Y", "3a", 0, 0, 0], ["Y", "6c", 0, 0, 0.2097], ["Te", "6c", 0, 0, 0.3938]], "relaxed_in": "r²SCAN+rVV10", "starting_structure": "a calculated one from the Alexandria database"}, "ground_state": {"method": "r²SCAN+rVV10", "program": "dft", "energy_above_hull_meV_per_atom": 74, "magnetic_order": "antiferromagnetic", "kind_of_order_is_decided_in_this_method": false}, "notes_on_the_results": {"notes": ["In the calculated order, spins are parallel out to 7.11 Å, and opposed in all of the Y2–Y2 pairs at 8.17 Å and in none at 8.21 Å. An element's sites are numbered as they come in the structure. The real crystal's pattern can be another.", "It isn't an altermagnet, since a translation takes one spin's atoms to the other's, which makes the two spins' bands the same at every k-point. None of the orders that were searched is one.", "The remaining notes are on the crystal's structure and ground state.", "The crystal lies 74 meV per atom above another structure of this formula, one from Alexandria in space group Pnma.", "The magnetic order is undecided, since the lowest states are too close to rank with confidence. DFT often gives a metal weak moments that the real one lacks, so this one's may not be real."]}}